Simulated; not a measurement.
{"formula": "YAgTe2", "space_group": "P-42_1m", "property": "point defect", "of": {"defect": "Te vacancy"}, "method": {"name": "HSE06 supercell at one k-point, with the atoms held where r²SCAN+rVV10 left them after a search in PBEsol, and corrected for its size", "program": "VASP 6.6.1, with our DFT code for the band gap and the permittivities, and pydefect 0.10.1 for the correction", "known_error": "Seven anion vacancies' levels were 0.5 eV from measured ones on average."}, "notes": ["Charges from +2 to 0 were calculated, in a supercell of 48 atoms whose images lie 10.1 Å apart. There, at one mean-value k-point, away from Γ, VASP relaxed six defect structures with PBEsol, and then, with r²SCAN+rVV10, the best at each charge that the defect held. A relaxation stops, often at its first step in the second functional, once it is predicted to gain under 4 meV more in the first or 8 meV in the second, and that gain is counted. One that runs out of steps may have up to 50 meV left. The size correction (after Kumagai and Oba) uses a static permittivity of 16.3 to 17.8 by axis.", "Only the nearest neighbours are listed, so longer bonds may be left out.", "The remaining notes are on the crystal's structure and ground state.", "r²SCAN+rVV10 puts Cu's and Ag's filled d levels too high, so such a compound's gap is typically 0.6 to 1.1 eV too narrow, and can close."], "caution": "Some of these results are doubtful; see the notes after them.", "structure": {"cell": {"a": 7.114, "c": 4.633}, "sites": [["Ag", "2a", 0, 0, 0], ["Y", "2c", 0, 0.5, 0.2001], ["Te", "4e", 0.2026, 0.7026, 0.7129]], "relaxed_in": "r²SCAN+rVV10", "starting_structure": "a calculated one from the Materials Project"}, "values": {"host_band_gap_eV": 1.45, "stable_charges": null, "transition_levels": [{"charges": "+2/0", "above_valence_band_eV": 0.7, "below_conduction_band_eV": 0.75}]}, "ground_state": {"method": "r²SCAN+rVV10", "program": "our DFT code", "energy_above_hull_meV_per_atom": 2, "magnetic_order": "none"}, "notes_on_the_results": {"notes": ["VASP then ran HSE06 on three of the defect's structures and on the perfect cell, with the atoms held. Those are the states that were stable in r²SCAN or might become so, and the hybrid hasn't tested any other charge. The valence-band top is the perfect cell's highest level, moved by r²SCAN's step from its k-point to the true top, and the gap of 1.4 eV is HSE06's by our DFT code. These values leave out spin–orbit coupling, which narrows the ground state's gap by 0.03 eV.", "The study in r²SCAN has these doubts. A separate search, for the crystal's doping limits, found this defect lower, with a formation energy at the valence-band top of 5.62 eV at a charge of −2. So which charges are stable isn't settled, nor is any level or energy that this undercuts. The hybrid ran only on its structures, so a level beside a charge of −2 isn't settled here either.", "As the Fermi level rises through the gap, the defect's charge seems to go from +2 to 0. (+2/0) lies 0.70 eV above the valence-band top and 0.75 eV below the conduction-band bottom. It takes more than one electron at once (negative U), and there the charge +1 lies 0.50 eV higher. No negative state was found to be stable in the gap.", "Counting from the valence-band top, the study from r²SCAN+rVV10's energies, in the same gap, has (+2/0) at 0.55 eV.", "At a charge of +2, its 2 nearest Ag (at first 2.88 Å away) move about 0.7 Å outwards, and its 3 nearest Y (at first 3.02 to 3.13 Å away) move about 0.35 Å outwards. At a charge of 0, one Ag atom nearby moves 1.2 Å towards the site, and then has 1 Ag at 2.73 Å, 2 Te at 2.99 Å and 2 Y at 3.06 to 3.17 Å, while one other Ag atom moves 1.1 Å towards the site.", "No run was made at a negative charge, since the search stops where PBEsol shows no level of the defect's own for more electrons, so such a state isn't ruled out.", "The remaining notes are on the crystal's structure and ground state.", "Only estimates put some other structures of this formula higher, so one may still be lower. They rest on stored DFT results in our DFT code's r²SCAN, shifted by a fit to the scale of our DFT code's r²SCAN+rVV10. Only the shift depends on structures that a learned potential relaxed."]}, "run_times": {"this_property": ["Our DFT code, r²SCAN single point, 2 runs (8 atoms): 10 s (48 k-points) and 25 s (160 k-points) on 4 vCPUs.", "Our DFT code, r²SCAN single point with band energies, 5 runs (8 atoms): from 9 s (48 k-points, bands at 6 k-points) to 16 s (48 k-points, bands at 46 k-points) on 4 vCPUs, summing to 64 s.", "Our DFT code, HSE06 single point with band energies (8 atoms, 64 k-points, bands at 2 k-points): 65 s on 16 vCPUs (AMD EPYC).", "Our DFT code, r²SCAN DFPT Γ-point phonons, permittivity and Born charges with their ground state (8 atoms, 90 k-points, further k-points of its own for the field's response): 65 s on 16 vCPUs (AMD EPYC).", "pydefect, finite-size charge corrections, 8 runs: 2 to 3 s each on 4 vCPUs (AMD EPYC), summing to 17 s.", "Its runs, timed or not, include those on the perfect crystal, and the semilocal search for the defect's structures."]}}